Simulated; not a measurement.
{"material": "amorphous Hf₅₀Lu₂₈La₂₂ oxide", "nominal_atomic_percent": {"Hf": 18.18, "La": 8.0, "Lu": 10.18, "O": 63.64}, "how_its_cells_were_made": "The learned potential PET-MAD-S 1.6 cooled 6 melts of about 99 atoms (starting temperature 4400 to 4500 K) at 97 to 99 K/ps, with its pressure corrected to DFT's, to 45% of their starting temperature, and then to 300 K in a few ps. VASP, in r²SCAN+rVV10 without spin, then relaxed each glass's atoms and volume at 0 K. Springs kept the hot anions from pairing. So fast a quench leaves more disorder than a real glass has, and the composition may really crystallise or unmix.", "cell": "Number 4 of 6. One cell's values scatter about the glass's.", "atoms_in_the_cell": {"Hf": 18, "La": 8, "Lu": 10, "O": 63}, "structure": {"method": "A learned potential's quench, last relaxed in r²SCAN+rVV10 by our DFT code.", "cubic_cell_side_angstrom": 11.057, "positions_angstrom": {"Hf": [[10.81, 10.76, 5.02], [5.54, 1.76, 0.17], [8.38, 8.69, 3.37], [0.66, 6.06, 0.35], [0.26, 10.73, 8.19], [0.01, 2.4, 3.06], [7.38, 6.04, 6.31], [1.14, 7.96, 3.09], [2.75, 3.54, 0.51], [3.15, 1.36, 3.01], [0.95, 2.52, 6.58], [3.83, 4.95, 6.97], [4.78, 9.59, 3.0], [4.47, 7.56, 8.9], [9.1, 5.67, 3.14], [1.29, 7.58, 8.63], [5.82, 3.69, 2.98], [6.95, 6.72, 0.62]], "La": [[9.78, 5.13, 8.52], [8.4, 1.56, 8.54], [7.97, 0.83, 2.47], [7.53, 9.72, 6.72], [2.75, 10.08, 10.89], [3.07, 9.79, 6.17], [9.7, 9.08, 11.03], [8.45, 3.04, 5.43]], "Lu": [[6.22, 9.91, 10.0], [6.13, 4.46, 9.18], [3.51, 1.95, 8.62], [5.3, 6.64, 4.04], [2.52, 4.67, 3.69], [3.8, 6.91, 1.0], [8.67, 3.76, 0.71], [5.21, 1.75, 5.75], [10.47, 7.39, 5.87], [0.2, 2.07, 10.46]], "O": [[1.13, 4.17, 10.51], [6.78, 2.56, 9.89], [2.26, 5.43, 1.5], [3.95, 0.65, 7.04], [10.18, 0.36, 9.73], [4.57, 0.48, 9.93], [5.68, 8.84, 8.03], [1.84, 3.02, 2.33], [3.75, 5.61, 5.2], [0.56, 8.92, 7.14], [7.21, 7.46, 4.74], [9.31, 9.36, 5.06], [2.97, 8.93, 8.44], [0.7, 9.4, 9.73], [4.28, 3.41, 10.2], [6.65, 2.17, 4.04], [10.14, 2.02, 1.3], [9.82, 0.01, 6.91], [8.65, 7.3, 7.18], [1.2, 0.74, 3.42], [7.13, 1.11, 6.52], [7.73, 4.4, 7.52], [2.24, 1.65, 0.08], [1.18, 0.49, 6.22], [0.88, 3.33, 4.77], [1.35, 1.37, 8.57], [2.94, 8.53, 2.19], [10.2, 5.22, 1.45], [2.37, 3.58, 7.37], [10.22, 2.98, 7.17], [6.91, 2.75, 1.47], [9.77, 1.24, 4.24], [10.11, 7.39, 3.68], [5.56, 6.05, 7.6], [3.0, 6.41, 8.03], [1.37, 6.37, 4.11], [1.04, 9.27, 4.54], [6.43, 4.8, 4.8], [6.76, 9.99, 3.39], [0.33, 7.87, 1.26], [3.96, 2.88, 4.22], [3.97, 11.03, 1.74], [8.45, 7.34, 1.88], [5.24, 6.18, 10.47], [9.32, 3.62, 3.26], [7.28, 5.17, 2.22], [0.39, 6.24, 7.36], [10.71, 6.89, 9.86], [7.79, 5.31, 10.47], [5.59, 7.74, 2.09], [7.5, 8.29, 10.67], [9.36, 9.98, 2.19], [4.37, 2.62, 1.7], [4.4, 8.52, 4.63], [4.5, 5.26, 2.59], [6.74, 0.19, 0.56], [2.29, 7.1, 10.46], [4.15, 0.13, 4.31], [9.11, 5.45, 5.26], [4.54, 8.67, 10.68], [4.97, 3.29, 7.44], [7.86, 10.4, 8.81], [9.58, 3.24, 9.92]]}}, "density": {"method": "The volume that VASP's r²SCAN+rVV10 gave after the learned potential's quench.", "known_error": "It was 4% from the measured density (root mean square) in 45 oxide glasses and dense films.", "g_per_cm3": 8.7}, "thermal_conductivity": {"method": "Calculated by the harmonic theory of Allen and Feldman, in r²SCAN+rVV10 without spin, by our plane-wave PAW DFT code. That relaxed the cell's atoms again at its volume, to 0.003 eV/Å, and found its force constants by perturbation theory, at 500 eV and Γ. They were interpolated to 4×4×4 wavevectors, with the long-ranged forces of the Born charges. A mode's diffusivity sums its couplings to the others by the heat flux, and we gave that sum's delta function a Gaussian's standard deviation of 1 meV, which is four spacings of the lower half of the modes. The modes have Bose–Einstein statistics, and the structure is frozen at every temperature. Anharmonicity, the long free paths of sound waves, any electrons' heat and a film's interfaces are left out.", "known_error": "It usually reads low, and it failed its check on films. For about 55 bulk oxide glasses at room temperature, it gave a median 0.8 of the measured value, and 0.65 to 1.1 for eight in ten. About a quarter of those were measured as diffusivities, which we multiplied by our own heat capacities. For 19 oxide and nitride films the median was 0.8 too, but that range was 0.5 to 1.6, and it predicted the changes between one laboratory's films no better than assuming none. In–Zn and In–Ga–Zn oxides read 0.45 to 0.75, and no oxide of Hf or Zr could be checked. Other temperatures are nearly unchecked, and the cold values can be much lower still, as Si₃N₄'s was at 100 K.", "at_300_k_w_per_m_k": 0.77, "along_x_y_and_z_at_300_k_w_per_m_k": [0.737, 0.798, 0.774], "by_temperature_w_per_m_k": {"100 K": 0.411, "150 K": 0.549, "200 K": 0.65, "250 K": 0.721, "300 K": 0.77, "400 K": 0.829, "500 K": 0.862, "600 K": 0.881}}, "dielectric_response": {"method": "Perturbation theory in r²SCAN+rVV10 by our DFT code, on a shifted 2×2×2 mesh, with the ions' part from the harmonic modes at Γ. One soft mode can dominate that part in a cell.", "known_error": "These weren't themselves checked against measurements. In 356 oxide cells both constants were a median 2% above those of a method in VASP, whose static constant erred by about 25% against measured oxides. That one was 1.6 to 1.8 times too high for five of nine films with much La or Zr, and only 0.4 to 0.6 of the four highest measured constants, those of Nb₂O₅, SrTa₂O₆, LaLuO₃ and a bismuth borate.", "electronic_dielectric_constant": 4.19, "static_dielectric_constant": 19.1, "mean_born_charges_e": {"Hf": 4.76, "La": 4.23, "Lu": 3.68, "O": -2.48}}, "run_times": ["r²SCAN+rVV10 relaxation, perturbation theory with a field and Allen–Feldman sums in our DFT code (99 atoms): 907 s on 16 vCPUs (AMD EPYC)."]}